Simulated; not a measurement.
{"formula": "Rb2AuI6", "space_group": "P-1", "property": "relaxed structure and formation energy", "method": {"name": "r²SCAN+rVV10", "program": "our DFT code", "known_error": "On compounds with a large volume per atom in our tests, it missed measured formation enthalpies by 0.06 eV per atom and volumes by 1.7% on average. Its competing phases and elements may have used any of our builds. Put on one zero, their energies agreed within 0.13 meV per atom in nine of ten, but about one magnetic run in fifty ended in another state."}, "notes": ["DFT took every step of the relaxation. No distortion of lower symmetry was looked for, except any that an order of spins or orbitals brings, so the crystal may be unstable against one.", "The values with spin–orbit coupling rest on a further run, with no atom moved. All the others leave it out. In our tests on six compounds, our DFT code and VASP differed by 0.01 eV per atom on average in the coupling's effect on the formation energy.", "The hull is built from a list of measured and predicted phases of these elements, in the same method. Most of those were relaxed by a learned potential and then loosely by DFT, which in a few left the potential's cell as it was.", "In our tests the cohesive energies of 22 transition metals missed by 0.4 eV per atom on average, and a compound carries its elements' errors in proportion.", "The states at the Fermi level are averaged over about 0.1 eV.", "A label such as I1 counts that element's sites, in the structure's order.", "The formation energy is relative to bcc Rb, fcc Au and solid I₂."], "caution": "Some of these results are doubtful; see the notes after them.", "structure": {"cell": {"a": 5.125, "b": 8.693, "c": 9.239, "alpha": 85.59, "beta": 97.92, "gamma": 103.32}, "sites": [["Rb", "2i", 0.2984, 0.2102, 0.6638], ["Au", "1a", 0, 0, 0], ["I", "2i", 0.0942, 0.7137, 0.0621], ["I", "2i", 0.206, 0.6245, 0.5862], ["I", "2i", 0.3416, 0.11, 0.2524]], "relaxed_in": "r²SCAN+rVV10", "before_relaxation": {"source": "a calculated one from the Alexandria database", "space_group": "P-1", "cell": {"a": 6.073, "b": 8.858, "c": 8.934, "alpha": 95.94, "beta": 102.24, "gamma": 96.85}, "sites": [["Rb", "2i", 0.3943, 0.2535, 0.6621], ["Au", "1a", 0, 0, 0], ["I", "2i", 0.0239, 0.7235, 0.0883], ["I", "2i", 0.1901, 0.6271, 0.5898], ["I", "2i", 0.3995, 0.119, 0.2338]]}}, "values": {"formation_energy_eV_per_atom": -0.744, "energy_above_hull_meV_per_atom": 78, "cohesive_energy_eV_per_atom": 2.32, "band_gap_eV": 0.0, "states_at_fermi_level_per_eV_per_atom": 0.16, "unenhanced_sommerfeld_coefficient_mJ_per_K2_per_mol_of_atoms": 0.37, "density_g_per_cm3": 4.73, "volume_Å3_per_atom": 44.04, "magnetic_order": "none", "formation_energy_with_spin_orbit_eV_per_atom": -0.733, "band_gap_with_spin_orbit_eV": 0.0, "states_at_fermi_level_with_spin_orbit_per_eV_per_atom": 0.17, "dimensions_of_bonding": 3, "is_polar": false, "nearest_neighbours_Å": {"Au–I": 2.65, "I–I": 3.03, "Rb–I": 3.63}, "neighbours": {"Rb": "8 I at 3.63 to 4.01 Å and 1 Au at 3.80 Å", "Au": "4 I (2 at 2.65 and 2 at 2.80 Å) [AuI₄ square]", "I1": "1 Au at 2.65 Å and 2 Rb at 3.63 and 3.70 Å", "I2": "2 I at 3.03 and 3.17 Å (176° apart) and 3 Rb (1 at 3.64, 1 at 3.69 and 1 at 3.74 Å)", "I3": "1 Au at 2.80 Å, 1 I at 3.17 Å (Au–I–I 150°) and 3 Rb (1 at 3.66, 1 at 3.91 and 1 at 4.01 Å)"}, "lowest_mixture_of_other_formulas": [{"formula": "RbAuI3", "space_group": "P2_1/c", "share_of_atoms": 0.556, "formation_energy_eV_per_atom": -0.756, "structure_is_by_analogy": true}, {"formula": "RbI3", "space_group": "Pnma", "share_of_atoms": 0.444, "formation_energy_eV_per_atom": -0.905, "structure_is_from": "the Materials Project"}], "energy_above_that_mixture_meV_per_atom": 78, "lower_form_from_a_second_start": {"space_group": "P-1", "cell": {"a": 4.96, "b": 9.005, "c": 9.139, "alpha": 97.06, "beta": 104.74, "gamma": 103.28}, "sites": [["Rb", "2i", 0.394, 0.3022, 0.7356], ["Au", "1a", 0, 0, 0], ["I", "2i", -0.0487, 0.6894, -0.0403], ["I", "2i", 0.2201, 0.643, 0.5599], ["I", "2i", 0.2823, 0.0245, 0.3119]]}}, "notes_on_the_results": {"notes": ["The crystal's relaxation moved far from the starting structure.", "Started from a learned potential's guess instead, DFT relaxes the crystal into another form, with space group P-1 and 41.89 Å³ per atom, which is 16 meV per atom lower, and which the energy above the hull doesn't count.", "Neighbours in that form: Rb has 9 I at 3.62 to 4.18 Å. Au has 4 I (2 at 2.72 and 2 at 2.79 Å) [AuI₄ square]. I1 has 1 Au at 2.72 Å and 3 Rb (1 at 3.62, 1 at 3.68 and 1 at 3.86 Å). I2 has 2 I at 2.85 and 3.27 Å (178° apart) and 3 Rb (1 at 3.69, 1 at 3.70 and 1 at 3.80 Å). I3 has 1 Au at 2.79 Å, 1 I at 3.27 Å (Au–I–I 110°) and 3 Rb (1 at 3.69, 1 at 3.81 and 1 at 4.18 Å).", "The other values and the later notes are of the crystal, and not of that form.", "The RbAuI₃ in the mixture lies 3 meV per atom below a measured form, which is in space group C2/m (COD 2206809).", "Another structure of this formula, one from Alexandria in space group P-1 too, lies 4 meV per atom above the crystal, which counts as a tie, and its volume is about 3% larger.", "No lower state came from starting with parallel or opposed spins.", "In our runs, under 1% of the halogen-rich crystals that began from a measured structure were metals without moments. So the real crystal may distort, split its valences or take moments, and have a gap, though HSE06 seldom opened one in such a metal's own structure."]}, "run_times": {"relaxation_and_ground_state": ["The learned potential PET-MAD, first guess at the structure, which DFT may not use (9 atoms): 25 s on 4 vCPUs (AMD EPYC).", "Our DFT code, r²SCAN+rVV10 single point, 28 runs: from 12 s (9 atoms, 60 k-points, light settings) to 1.8 min (18 atoms, 32 k-points, spin-polarised, light settings) on 4 vCPUs, summing to 21 min.", "Our DFT code, r²SCAN+rVV10 relaxation, 3 runs (9 atoms): from 30 s (240 k-points, 2 steps) to 72 s (112 k-points, spin-polarised, 10 steps) on 16 vCPUs (AMD EPYC), summing to 2.6 min.", "Our DFT code, r²SCAN+rVV10 relaxation (9 atoms, 112 k-points, spin-polarised, 10 steps): 7 s on one H100 GPU.", "Our DFT code, r²SCAN+rVV10 relaxation, 4 runs (9 atoms): from 20 s (40 k-points, 2 steps) to 6.7 min (112 k-points, 17 steps) on 4 vCPUs, summing to 9.6 min.", "Our DFT code, r²SCAN+rVV10 single point with band energies (9 atoms, 120 k-points, bands at 292 k-points): 69 s on 4 vCPUs (Intel Xeon 6975P-C).", "Our DFT code, r²SCAN+rVV10 single point with density of states (9 atoms, 64 k-points, 512-point k-mesh for the density of states): 28 s on 4 vCPUs (AMD EPYC 9R45).", "Our DFT code, r²SCAN+rVV10+SOC single point with density of states (9 atoms, 64 k-points, 512-point k-mesh for the density of states): 59 s on 16 vCPUs (AMD EPYC).", "Together these used 3.2 vCPU-hours and 7 s of an H100."]}}